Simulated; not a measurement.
{"material": "amorphous SiO₂/largely crystalline HfO₂ with an oxide layer of 75% Al and 25% Ce", "family": "dipole layers between amorphous silica and largely crystalline hafnia", "design": {"dopant": "Al", "codopant": "Ce", "share": 25}, "added_cations_1e14_per_cm2": {"Al": 5.44, "Ce": 1.81}, "method": "Learned potentials made this structure. NEP89 quenched the two films, and PET-MAD relaxed them, and then, with every mass set to 25 u, melted the middle of the stack at 5000 K, held it at 3200 K for 4.5 ps, cooled it to 1400 K in 9 ps and then to 100 K, and relaxed it. r²SCAN at 500 eV (PAW, Γ point, dipole correction) then relaxed it for up to 12 steps, towards 0.12 eV/Å. Atoms tagged 0 stayed where the potentials put them, and those tagged 2 moved as one body. The undoped stacks' and crystalline oxides' values were calculated beforehand in the DFT code, with the same PAW files. A threshold shift is the vacuum step of a blank, which is the same stack with a layer of HfO₂, less this stack's.", "check_against_measurements": "This method missed its check: for six elements, differences between mean shifts were 0.32 V off, where 0.25 was allowed and predicting no change gives 0.44. That supports a large change's direction, and not its size. The other quantities are unchecked. Measured with Al alone, in other stacks: +40 mV for each 10¹⁴/cm² (Suarez-Segovia et al., IEEE Electron Device Letters), and +0.12 V for 0.56 nm of its oxide (Zheng et al., IEEE Transactions on Electron Devices, 2022). No measured shift was compared for Ce.", "limits": "There is no silicon channel, gate metal or fixed charge, and the layer was put at the interface by hand. The potentials have no explicit long-range electrostatics. PET-MAD's energies favour large dipoles more than r²SCAN's do, so it probably exaggerates differences between layers. The slab's free faces can set its gap. The melt's height is fixed by an assumed volume for each oxide, which the added thickness mostly repeats.", "note": "This is one small glass. Its step scatters from glass to glass by 0.6 to 1.2 V, depending on the layer, so only the mean of many is a prediction. A state's shares are as the DFT code divides it among the atoms, and another division would give other shares.", "zero_of_the_shifts": "The blank only adds HfO₂ to HfO₂, which should shift nothing, yet its vacuum step lies 0.26 ± 0.05 V from that of the stack with no layer, for an unknown cause. So the zero of these shifts is unsure by about that much, and those from the blank were mostly more negative than the measured ones. This layer's mean shift is negative from the blank and positive from the stack with no layer, so the calculation doesn't show which way it moves a threshold.", "threshold_shift_of_all_cells_V": {"mean": -0.021, "standard_error": 0.073, "cells": 122, "mean_from_the_stack_with_no_layer": 0.248}, "r2SCAN": {"vacuum_step_hafnia_less_silica_eV": -0.555, "slab_gap_eV": 0.773, "highest_filled_state_shares": {"O": 0.93, "Si": 0.0, "Hf": 0.06, "Al": 0.0, "Ce": 0.01}, "lowest_empty_state_shares": {"O": 0.04, "Si": 0.0, "Hf": 0.0, "Al": 0.0, "Ce": 0.96}, "threshold_shift_V": -1.306, "largest_force_left_eV_per_angstrom": 0.084, "dopants": {"Al": {"effective_coordination_number": 4.23, "oxygen_bond_angstrom": 1.812, "share_of_its_oxygens_on_Si": 0.39, "share_of_its_oxygens_on_Hf": 0.56}, "Ce": {"effective_coordination_number": 4.8, "oxygen_bond_angstrom": 2.218, "share_of_its_oxygens_on_Si": 0.4, "share_of_its_oxygens_on_Hf": 0.8}}, "Si_O_Si_bridges": 41, "oxygens_on_one_Si": 14, "O_O_bonds": 0}, "structure_from_the_learned_potentials": {"cell_angstrom": [10.5, 10.5, 29.0], "elements": "O O O O Si O Si O O O O O Si O O Si Si Si O Si Si O O O Si O Si O O Si O O O Si O O O O O Si Si O O Si O O O O O Si Si O O O O O O Si Si O Si O O O Si Si O O Si O O Si O Hf Hf O O O O O O O O O O O O Hf O O Hf Hf O O O Hf Hf O O Hf O Hf Hf O Hf Hf Hf Hf O O Hf O Hf O O O O O O O O O O Hf O O O O Hf Hf Hf Hf O O O O Hf O Hf O O Hf O O Al Al O O O O O O O O Ce O O Al Al O Al O Ce O Al", "tags": "010011110010000101000110111100010010000011101100100010111111000110101101212112222211122112221222111211121121112222121111211121222112122222212111111111111111111111111", "positions_angstrom": [[7.958, 3.794, 7.832], [6.091, 8.621, 10.293], [5.118, 6.359, 5.532], [9.864, 5.05, 6.281], [2.924, 9.577, 9.797], [0.486, 2.949, 9.669], [2.858, 3.936, 11.465], [6.107, 2.722, 13.291], [9.252, 0.925, 7.983], [0.346, 1.408, 5.85], [3.405, 5.418, 11.858], [6.62, 9.999, 7.846], [1.799, 3.466, 8.794], [5.679, 4.941, 7.621], [5.818, 0.955, 5.673], [10.241, 7.511, 12.594], [1.825, 1.175, 6.528], [5.01, 8.703, 11.539], [1.164, 7.209, 6.739], [4.845, 2.131, 6.224], [5.746, 4.946, 5.988], [6.619, 3.973, 9.902], [9.582, 2.336, 11.94], [1.703, 10.051, 6.534], [10.401, 3.471, 11.065], [1.946, 0.092, 10.511], [6.424, 4.327, 13.538], [5.15, 5.267, 13.823], [5.318, 7.782, 7.862], [0.31, 5.913, 7.313], [3.46, 8.271, 6.187], [7.942, 0.536, 12.851], [8.858, 8.914, 9.012], [5.643, 9.071, 8.795], [3.494, 8.588, 10.977], [2.117, 8.838, 8.612], [7.311, 4.863, 5.523], [4.976, 3.59, 5.472], [1.847, 2.175, 7.816], [2.095, 8.552, 7.014], [9.124, 7.345, 9.61], [8.843, 8.142, 13.19], [9.926, 10.475, 10.88], [9.296, 1.217, 6.354], [9.242, 4.545, 10.752], [2.989, 3.801, 9.813], [4.357, 10.012, 9.113], [9.771, 6.56, 8.338], [7.784, 6.47, 10.01], [6.4, 3.652, 8.305], [5.002, 7.804, 6.262], [8.697, 2.614, 5.778], [10.048, 7.386, 10.956], [8.28, 0.032, 5.804], [2.73, 0.385, 12.948], [7.451, 2.075, 16.933], [5.1, 7.411, 12.503], [9.005, 0.006, 9.321], [8.769, 0.978, 11.567], [2.905, 6.808, 14.051], [6.719, 10.214, 6.209], [3.318, 1.574, 5.95], [5.481, 2.404, 7.734], [1.246, 3.933, 11.854], [3.155, 3.333, 15.573], [8.514, 4.124, 6.336], [0.255, 6.244, 13.452], [6.064, 8.851, 5.584], [7.672, 4.977, 10.696], [5.413, 9.997, 12.44], [1.253, 4.799, 8.045], [4.129, 6.227, 13.054], [6.351, 2.48, 21.705], [8.797, 6.054, 19.467], [7.815, 2.477, 23.097], [7.669, 7.622, 19.541], [10.262, 4.308, 19.891], [1.097, 5.98, 21.708], [1.098, 9.484, 21.704], [1.1, 2.483, 21.714], [9.073, 9.493, 21.507], [3.862, 7.734, 23.463], [4.948, 5.846, 17.751], [10.468, 2.538, 17.993], [7.77, 1.002, 19.534], [6.668, 4.226, 23.527], [3.825, 9.494, 21.508], [0.72, 7.582, 17.623], [2.014, 9.138, 18.308], [3.86, 4.232, 23.474], [5.238, 7.728, 21.998], [7.82, 5.977, 23.096], [5.077, 2.422, 17.968], [1.423, 7.733, 23.516], [9.076, 2.481, 21.515], [5.232, 0.73, 21.997], [3.772, 2.574, 19.431], [6.012, 8.454, 15.061], [5.784, 0.522, 14.863], [10.482, 0.733, 21.999], [5.048, 0.634, 19.855], [6.346, 0.73, 18.156], [3.746, 9.564, 19.238], [6.673, 7.728, 23.523], [3.81, 5.893, 19.375], [0.917, 0.548, 18.188], [7.82, 9.482, 23.093], [1.041, 4.483, 18.014], [5.012, 4.243, 19.92], [10.242, 0.635, 19.832], [2.57, 5.98, 23.093], [6.347, 9.479, 21.708], [2.568, 2.481, 23.102], [9.108, 4.232, 23.47], [10.042, 9.476, 17.583], [1.416, 0.73, 23.526], [1.026, 0.606, 16.161], [2.0, 6.384, 18.635], [7.826, 4.232, 18.922], [4.704, 9.956, 17.45], [9.107, 0.73, 23.472], [4.506, 7.782, 19.802], [0.747, 8.364, 15.545], [8.697, 9.36, 19.283], [6.665, 0.73, 23.522], [2.496, 4.104, 19.403], [3.858, 0.733, 23.47], [1.419, 4.234, 23.528], [10.485, 7.733, 21.995], [4.523, 1.297, 13.194], [9.023, 2.611, 19.387], [10.484, 4.23, 22.002], [7.361, 9.615, 17.857], [9.075, 5.983, 21.511], [9.112, 7.734, 23.464], [3.827, 5.978, 21.511], [2.569, 9.485, 23.092], [3.825, 2.485, 21.516], [5.232, 4.226, 22.002], [8.563, 10.188, 15.241], [6.349, 5.976, 21.711], [7.354, 9.273, 13.933], [3.166, 9.523, 15.034], [2.569, 0.95, 19.222], [1.467, 5.625, 14.585], [2.037, 8.356, 14.306], [1.268, 5.836, 16.304], [3.321, 1.811, 14.915], [3.74, 2.76, 12.086], [1.098, 8.534, 12.703], [7.161, 4.968, 12.233], [0.476, 0.166, 13.84], [7.359, 4.159, 14.878], [2.341, 3.266, 16.965], [6.122, 4.26, 17.273], [7.893, 0.894, 10.169], [9.885, 5.984, 17.816], [10.293, 9.912, 15.554], [1.225, 10.306, 12.127], [10.23, 7.772, 19.698], [4.863, 9.607, 15.705], [2.333, 4.142, 14.441], [7.668, 1.892, 14.891], [4.682, 3.788, 15.798], [2.065, 0.572, 14.679]]}, "structure_after_r2SCAN": {"cell_angstrom": [10.5, 10.5, 29.0], "elements": "O O O O Si O Si O O O O O Si O O Si Si Si O Si Si O O O Si O Si O O Si O O O Si O O O O O Si Si O O Si O O O O O Si Si O O O O O O Si Si O Si O O O Si Si O O Si O O Si O Hf Hf O O O O O O O O O O O O Hf O O Hf Hf O O O Hf Hf O O Hf O Hf Hf O Hf Hf Hf Hf O O Hf O Hf O O O O O O O O O O Hf O O O O Hf Hf Hf Hf O O O O Hf O Hf O O Hf O O Al Al O O O O O O O O Ce O O Al Al O Al O Ce O Al", "tags": "010011110010000101000110111100010010000011101100100010111111000110101101212112222211122112221222111211121121112222121111211121222112122222212111111111111111111111111", "positions_angstrom": [[7.958, 3.794, 7.832], [6.092, 8.654, 10.292], [5.118, 6.359, 5.532], [9.864, 5.05, 6.281], [2.91, 9.617, 9.768], [0.485, 2.946, 9.652], [2.835, 4.048, 11.411], [6.152, 2.816, 13.151], [9.252, 0.925, 7.983], [0.346, 1.408, 5.85], [3.341, 5.562, 11.725], [6.62, 9.999, 7.846], [1.799, 3.466, 8.794], [5.679, 4.941, 7.621], [5.818, 0.955, 5.673], [10.22, 7.604, 12.52], [1.825, 1.175, 6.528], [4.993, 8.792, 11.514], [1.164, 7.209, 6.739], [4.845, 2.131, 6.224], [5.746, 4.946, 5.988], [6.614, 3.982, 9.895], [9.524, 2.441, 11.863], [1.703, 10.051, 6.534], [10.381, 3.55, 11.003], [1.91, 0.167, 10.385], [6.412, 4.422, 13.409], [5.108, 5.323, 13.631], [5.318, 7.782, 7.862], [0.31, 5.913, 7.313], [3.46, 8.271, 6.187], [7.872, 0.664, 12.747], [8.858, 8.914, 9.012], [5.643, 9.071, 8.795], [3.464, 8.677, 10.989], [2.117, 8.838, 8.612], [7.311, 4.863, 5.523], [4.976, 3.59, 5.472], [1.847, 2.175, 7.816], [2.095, 8.552, 7.014], [9.105, 7.356, 9.575], [8.832, 8.273, 13.085], [9.908, 10.561, 10.83], [9.296, 1.217, 6.354], [9.244, 4.622, 10.629], [2.999, 3.82, 9.782], [4.357, 10.012, 9.113], [9.771, 6.56, 8.338], [7.737, 6.514, 9.92], [6.4, 3.652, 8.305], [5.002, 7.804, 6.262], [8.697, 2.614, 5.778], [10.025, 7.408, 10.904], [8.28, 0.032, 5.804], [2.73, 0.539, 12.766], [7.513, 2.366, 16.826], [5.083, 7.504, 12.468], [8.986, 0.009, 9.305], [8.735, 1.074, 11.491], [2.863, 6.858, 13.943], [6.719, 10.214, 6.209], [3.318, 1.574, 5.95], [5.481, 2.404, 7.734], [1.221, 4.034, 11.785], [3.114, 3.393, 15.475], [8.514, 4.124, 6.336], [0.208, 6.324, 13.364], [6.064, 8.851, 5.584], [7.668, 5.032, 10.618], [5.423, 10.09, 12.388], [1.253, 4.799, 8.045], [4.087, 6.322, 12.939], [6.213, 2.814, 21.35], [8.643, 6.361, 19.135], [7.678, 2.812, 22.743], [7.538, 7.94, 19.171], [10.108, 4.6, 19.533], [0.96, 6.315, 21.354], [0.961, 9.819, 21.35], [0.963, 2.818, 21.36], [8.936, 9.828, 21.153], [3.724, 8.068, 23.109], [4.719, 6.144, 17.346], [10.36, 2.853, 17.652], [7.624, 1.246, 19.298], [6.53, 4.56, 23.172], [3.688, 9.829, 21.154], [0.599, 7.866, 17.435], [1.886, 9.464, 18.063], [3.723, 4.566, 23.12], [5.1, 8.063, 21.644], [7.683, 6.312, 22.742], [5.06, 2.725, 17.671], [1.286, 8.067, 23.162], [8.939, 2.816, 21.161], [5.094, 1.065, 21.642], [3.619, 2.916, 19.031], [6.0, 8.593, 14.947], [5.794, 0.681, 14.772], [10.344, 1.068, 21.645], [4.908, 0.967, 19.531], [6.219, 1.016, 17.907], [3.606, 9.878, 18.985], [6.536, 8.063, 23.168], [3.692, 6.236, 19.05], [0.842, 0.868, 17.92], [7.683, 9.816, 22.739], [0.922, 4.738, 17.804], [4.892, 4.579, 19.522], [10.094, 0.986, 19.48], [2.433, 6.315, 22.739], [6.21, 9.814, 21.354], [2.431, 2.816, 22.748], [8.97, 4.567, 23.116], [9.953, 9.79, 17.29], [1.279, 1.065, 23.172], [0.988, 0.845, 15.9], [1.867, 6.728, 18.428], [7.676, 4.559, 18.628], [4.595, 10.22, 17.224], [8.97, 1.064, 23.118], [4.424, 8.102, 19.474], [0.697, 8.55, 15.359], [8.566, 9.68, 18.95], [6.527, 1.065, 23.168], [2.36, 4.466, 19.191], [3.721, 1.068, 23.116], [1.282, 4.569, 23.174], [10.348, 8.068, 21.64], [4.525, 1.426, 13.112], [8.853, 2.885, 19.016], [10.347, 4.564, 21.648], [7.267, 9.942, 17.494], [8.937, 6.318, 21.156], [8.975, 8.069, 23.11], [3.69, 6.312, 21.156], [2.432, 9.819, 22.738], [3.688, 2.82, 21.162], [5.095, 4.561, 21.648], [8.542, 10.393, 15.054], [6.212, 6.311, 21.357], [7.326, 9.4, 13.803], [3.156, 9.623, 14.829], [2.442, 1.258, 19.003], [1.426, 5.674, 14.451], [2.021, 8.428, 14.18], [1.247, 5.948, 16.14], [3.328, 1.874, 14.822], [3.748, 2.94, 12.089], [1.086, 8.611, 12.584], [7.203, 5.086, 12.159], [0.448, 0.289, 13.634], [7.323, 4.306, 14.76], [2.418, 3.335, 16.951], [6.004, 4.598, 17.015], [7.854, 0.912, 10.106], [9.756, 6.293, 17.501], [10.266, 10.109, 15.366], [1.196, 10.394, 11.994], [10.095, 8.095, 19.377], [4.836, 9.745, 15.551], [2.174, 4.127, 14.381], [7.673, 2.036, 14.802], [4.614, 3.935, 15.538], [2.047, 0.69, 14.47]]}, "run_times": ["melt and quench of 2 cells with the learned potential PET-MAD, 64 runs (165 atoms): 2,062 to 5,563 s each on 4 vCPUs (AMD EPYC, Intel Xeon).", "r²SCAN relaxation, 128 runs (165 atoms): 349 to 7,947 s each on 16 vCPUs (AMD EPYC, Intel Xeon).", "HSE06 single point, 4 runs (165 atoms): 695 to 924 s each on 16 vCPUs (AMD EPYC)."]}